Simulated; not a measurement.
{"formula": "Yb2(C2O4)(HPO3)2·4H2O", "space_group": "P-1", "property": "orbital make-up of the electronic states", "method": {"name": "r²SCAN, with Löwdin's projections of the states", "program": "our DFT code", "known_error": "In our tests on 61 crystals, our DFT code and VASP agreed within 0.05 eV on a centre and 1 point on a share nine times in ten, but another choice of orbitals often changes a share by 10 to 60% of itself, and typically moves a centre by 0.1 eV, or by 0.3 for an early metal's d and 0.7 for a metal's p."}, "notes": ["Our DFT code projects the states on free atoms' orbitals, made orthogonal by Löwdin's method, and our own script averages over energy, so counts and shares are approximate.", "A shell's centre is the mean energy of the middle 80% of its filled states, over all its element's atoms, and its marks are the means around their 10% and 90% points. Its count includes its share of the bonds, so a formally empty shell has one too.", "Energies are from the valence-band top, and states are counted down to −12 eV. A shell may have gaps between its marks, so its centre is a mean and needn't be a level. Weight in a distant band can pull a mark far out, and the centre too.", "The shares of the highest filled and the lowest empty state are means over any states that are degenerate with them. Those within 0.3 eV can differ, since a flatter band nearby can outweigh that state.", "The rest of the states lies in shells that aren't named, such as most elements' outer s, or in no orbital, as between the atoms. Most metals' empty p shells aren't projected on, so their neighbours' counts and shares take in part of that weight.", "The d shell of Yb is wide enough to take in part of the neighbours' states, so its weight in the filled states can be too high.", "These states are calculated without spin–orbit coupling, which would split Yb 4f.", "The remaining notes are on the crystal's structure and ground state.", "r²SCAN binds trivalent Yb too weakly, by about 0.6 eV for each Yb atom beyond its usual error, and divalent YbCl₂ by 0.4, in our tests against measurement. It also puts Yb's filled 4f levels too high, which narrows the gap of a compound of divalent Yb or closes it.", "Beside the open 4f shell of trivalent Ce, Eu or Yb, the gap in r²SCAN usually opens at the 4f levels, and was 4 to 8 times too narrow in our tests on five oxides.", "With spin–orbit coupling a gap in r²SCAN is usually too narrow, so it needn't be nearer the real one than the gap without.", "r²SCAN can choose the wrong magnetic order, or give one to a crystal that really has none."], "caution": "Some of these results are doubtful; see the notes after them.", "values": {"filled_shells": {"Yb 5d": {"electrons_per_atom": 1.1, "centre_eV": -3.68, "lower_mark_eV": -7.1, "upper_mark_eV": -1.2}, "Yb 4f": {"electrons_per_atom": 13.0, "centre_eV": -1.31, "lower_mark_eV": -2.3, "upper_mark_eV": -0.3}, "H 1s": {"electrons_per_atom": 0.5, "centre_eV": -5.59, "lower_mark_eV": -8.0, "upper_mark_eV": -1.1}, "C 2p": {"electrons_per_atom": 1.9, "centre_eV": -6.31, "lower_mark_eV": -10.7, "upper_mark_eV": -2.5}, "P 3p": {"electrons_per_atom": 1.5, "centre_eV": -5.14, "lower_mark_eV": -7.1, "upper_mark_eV": -3.0}, "O 2p": {"electrons_per_atom": 4.9, "centre_eV": -2.99, "lower_mark_eV": -6.9, "upper_mark_eV": -0.7}}, "shares_within_0.3_eV_of_the_valence_band_top_percent": {"Yb 4f": 53, "O 2p": 40, "C 2p": 3, "H 1s": 1, "the rest": 3}, "shares_within_0.3_eV_of_the_conduction_band_bottom_percent": {"Yb 4f": 94, "O 2p": 5, "the rest": 1}, "shares_of_the_highest_filled_state_percent": {"Yb 4f": 54, "O 2p": 43, "Yb 5d": 1, "the rest": 1}, "shares_of_the_lowest_empty_state_percent": {"Yb 4f": 96, "O 2p": 2, "the rest": 1}, "other_spins_edge_below_the_valence_band_top_eV": 0.16, "other_spins_edge_above_the_conduction_band_bottom_eV": 3.22, "top_and_bottom_have_opposite_spins": false}, "structure": {"cell": {"a": 6.391, "b": 6.794, "c": 7.49, "alpha": 110.76, "beta": 94.76, "gamma": 91}, "sites": [["Yb", "2i", 0.1239, 0.2199, 0.4338], ["H", "2i", 0.1695, 0.5164, 0.8153], ["H", "2i", 0.2766, 0.3208, 0.8532], ["H", "2i", 0.3903, 0.7082, 0.2922], ["H", "2i", 0.5481, 0.1549, 0.9346], ["H", "2i", 0.5436, 0.7612, 0.8694], ["C", "2i", 0.0681, 0.9092, -0.0002], ["P", "2i", 0.3317, 0.7438, 0.4757], ["O", "2i", 0.0662, 0.7591, 0.8421], ["O", "2i", 0.1699, 0.9247, 0.1541], ["O", "2i", 0.1788, 0.5634, 0.4651], ["O", "2i", 0.1975, 0.9399, 0.5349], ["O", "2i", 0.2003, 0.3677, 0.7572], ["O", "2i", 0.4242, 0.2152, 0.9952], ["O", "2i", 0.468, 0.2315, 0.3927]], "relaxed_in": "r²SCAN", "starting_structure": "a measured one from the Crystallography Open Database"}, "ground_state": {"method": "r²SCAN", "program": "our DFT code", "energy_above_hull_meV_per_atom": 109, "magnetic_order": "ferromagnetic", "kind_of_order_is_decided_in_this_method": false}, "notes_on_the_results": {"notes": ["What a shell has below the lowest energy that is counted, as in the 2s bands of N, O and F, is left out, so its count can be short. That limit may run through a band here, so the marks and centres of C 2p may depend on it.", "The remaining notes are on the crystal's structure and ground state.", "The magnetic order is undecided, since the lowest states are too close to rank with confidence.", "The gap depends on the order: in r²SCAN and on the same k-points, another state, with opposed spins and no net moment, has a gap that is 0.10 eV wider."]}, "run_times": {"this_property": ["Our DFT code, r²SCAN single point with density of states (30 atoms, 5×5×5 k-mesh, 648-point k-mesh for the density of states, spin-polarised): 3.1 min on 16 vCPUs (AMD EPYC)."]}}